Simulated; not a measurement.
{"formula": "Sc5RhAl4", "space_group": "P4/mmm", "property": "Bader charges", "method": {"name": "r²SCAN, with Bader's analysis of the density", "program": "our DFT code", "known_error": "In our tests on over 100 crystals, our DFT code's and VASP's mean charges of an element differed by 0.01 e in the median, and by about 0.3 e at most, in perchlorates, where our DFT code's match a calculation with all the electrons."}, "notes": ["Sites are numbered by element in the order of the structure's list, and are given only where an element's atoms differ by 0.05 e or more.", "A Bader charge is not an oxidation state: in a salt it's usually smaller, and in an alloy it also counts how the atoms share the space.", "Our own script averages the atoms' charges, and gives any maximum of the density on a bond between two like atoms of a non-metal or metalloid to those atoms.", "Electrons between the atoms, as in an electride, count as an atom's unless the density has a maximum there."], "values": {"mean_charges_e": {"Sc": 1.36, "Rh": -1.88, "Al": -1.23}, "charges_of_unlike_sites_e": {"Sc1": 1.28, "Sc2": 1.29, "Sc3": 1.46, "Al1": -1.29, "Al2": -1.16}, "mean_basin_volumes_Å3": {"Sc": 12.0, "Rh": 25.5, "Al": 25.2}}, "structure": {"cell": {"a": 3.342, "c": 16.707}, "sites": [["Sc", "1a", 0, 0, 0], ["Sc", "2g", 0, 0, 0.205], ["Sc", "2g", 0, 0, 0.4097], ["Rh", "1d", 0.5, 0.5, 0.5], ["Al", "2h", 0.5, 0.5, 0.1025], ["Al", "2h", 0.5, 0.5, 0.3076]], "relaxed_in": "r²SCAN", "starting_structure": "a calculated one from the Alexandria database"}, "ground_state": {"method": "r²SCAN", "program": "our DFT code", "energy_above_hull_meV_per_atom": 26, "magnetic_order": "none"}, "run_times": {"this_property": ["Our DFT code, r²SCAN single point with Bader charges (10 atoms, 484 k-points): 20 s on 4 vCPUs (AMD EPYC)."]}}